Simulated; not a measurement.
{"formula": "In8As7P", "space_group": "F-43m", "property": "point defect", "of": {"defect": "Gd on In's site", "site": ["In", "16e", 0.6228, 0.6228, 0.6228]}, "method": {"name": "HSE06 supercell at one k-point, with the atoms held where r²SCAN+rVV10 left them after a search in PBEsol, and corrected for its size, with the 4f electrons of Gd held in the core, as many as Gd³⁺ has", "program": "VASP 6.6.1, with our DFT code for the band gap and the permittivities, and pydefect 0.10.1 for the correction", "known_error": "This sort of defect wasn't checked systematically, but donors' levels deeper than 0.1 eV were 0.3 eV from measured ones on average, and anion vacancies' 0.5 eV; any level at which the 4f shell of Gd gains or loses an electron is missing, and so is any charge that needs one."}, "notes": ["VASP then ran HSE06 on one of the defect's structures and on the perfect cell, with the atoms held. Those are the states that were stable in r²SCAN or might become so, and the hybrid hasn't tested any other charge. The valence-band top is the perfect cell's highest level, moved by r²SCAN's step from its k-point to the true top, and the gap of 0.5 eV is HSE06's by our DFT code.", "The 4f electrons of Gd are held in the core, so any band edge, level or trapping that they would bring is left out.", "An electron that might trap itself beside it wasn't sought. Only the nearest neighbours are listed, so longer bonds may be left out."], "caution": "The crystal's structure or ground state is in some doubt; see the notes after the results.", "structure": {"cell": {"a": 12.114}, "sites": [["In", "16e", 0.1251, 0.1251, 0.1251], ["In", "16e", 0.6228, 0.6228, 0.6228], ["As", "4a", 0, 0, 0], ["As", "24g", 0.5004, 0.25, 0.25], ["P", "4b", 0.5, 0.5, 0.5]], "relaxed_in": "r²SCAN+rVV10", "starting_structure": "an ordered model of a disordered alloy, made by putting other elements into a structure from the Materials Project or the Crystallography Open Database and relaxing it with the learned potential PET-OMat"}, "values": {"host_band_gap_eV": 0.53, "stable_charges": [0], "transition_levels": []}, "ground_state": {"method": "r²SCAN+rVV10", "program": "our DFT code", "energy_above_hull_meV_per_atom": 2, "magnetic_order": "none"}, "notes_on_the_results": {"notes": ["Charges from +2 to −2 were calculated, in a supercell of 64 atoms whose images lie 12.1 Å apart. There, at one mean-value k-point, away from Γ, VASP relaxed 13 defect structures with PBEsol, and then, with r²SCAN+rVV10, the best at each charge that the defect held. A relaxation stops, often at its first step in the second functional, once it is predicted to gain under 4 meV more in the first or 8 meV in the second, and that gain is counted. One that runs out of steps may have up to 50 meV left. The size correction (after Kumagai and Oba) uses a static permittivity of 14.5, from our DFT code's perturbation theory with r²SCAN. That functional gives this crystal a direct gap of only 0.26 eV, so the permittivity is a rough one, from a coarse k-mesh that avoids the points of high symmetry. Of two sites it is on the one that is lowest at a charge of 0, by 0.17 eV in PBEsol. Its other charges were started only there, and on another site its levels may differ.", "The defect is neutral at every Fermi level, with no level found in the gap. No positive state was found to be stable in the gap. No negative state was found to be stable in the gap.", "Counting from the valence-band top, the study from r²SCAN+rVV10's energies, in the same gap, has no level in the gap.", "At a charge of 0, it has 1 P at 2.72 Å and 3 As at 2.78 Å, where In had 1 P at 2.58 Å and 3 As at 2.64 Å.", "The remaining notes are on the crystal's structure and ground state.", "In r²SCAN+rVV10, a gap as narrow as this crystal's is often half the real one, or less."]}, "run_times": {"this_property": ["Our DFT code, r²SCAN single point, 2 runs (16 atoms): 9 s (3×3×3 k-mesh) and 18 s (5×5×5 k-mesh) on 4 vCPUs (AMD EPYC).", "Our DFT code, r²SCAN single point with band energies (16 atoms, 4×4×4 k-mesh, bands at 32 k-points): 14 s on 16 vCPUs (AMD EPYC).", "Our DFT code, r²SCAN single point with band energies, 3 runs (16 atoms, 4×4×4 k-mesh): from 13 s (bands at 2 k-points) to 17 s (bands at 4 k-points) on 4 vCPUs (AMD EPYC), summing to 45 s.", "Our DFT code, HSE06 single point (16 atoms, 4×4×4 k-mesh): 1.7 min on 16 vCPUs (AMD EPYC).", "Our DFT code, HSE06 single point with band energies (16 atoms, 4×4×4 k-mesh, bands at 2 k-points): 2.8 min on 16 vCPUs (AMD EPYC).", "Our DFT code, r²SCAN DFPT permittivity and Born charges with their ground state (16 atoms, 3×3×3 k-mesh): 91 s on 16 vCPUs (AMD EPYC).", "Our DFT code, r²SCAN DFPT Γ-point phonons with their ground state (16 atoms, 3×3×3 k-mesh): 12 min on 16 vCPUs (AMD EPYC).", "pydefect, finite-size charge corrections, 11 runs: 2 s each on 4 vCPUs (Intel Xeon), summing to 22 s.", "Its runs, timed or not, include those on the perfect crystal, and the semilocal search for the defect's structures."]}}